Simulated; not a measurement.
{"property": "binding energies and charge levels of a defect pair", "host": "cuprite Cu₂O", "formula": "Cu2O", "space_group": "Pn-3m", "defect": "Mg on a site of Cu next to a vacancy of O", "symbol": "Mg_Cu–v_O", "method": "The defects' values and the gaps are calculated by DFT, and not measured. The main ones are the hybrid HSE06's, with r²SCAN's beside them where those were obtained. The program is the DFT code, a plane-wave PAW code, at 420 eV, with one mean-value k-point in each supercell. In every functional the cell is held at r²SCAN's lattice, and the host's sites and the distances between them are r²SCAN's. At each charge r²SCAN relaxed many starts in the small cell (sites, bonds made or broken, spins and random moves), and the best of those in the main cell. HSE06 then relaxed the best few at the charges that might be stable, with further starts where a carrier might settle on one atom. Charged cells have Kumagai and Oba's correction (Phys. Rev. B 89, 195205), by our own code, with the static permittivity. Band edges are the perfect crystal's in the same functional, a hybrid's from a coarse mesh plus r²SCAN's change to a fine one, and they aren't shifted to the measured gap. As a check of the size, r²SCAN's lowest structures were relaxed again in the large cell. There is no spin–orbit coupling, dispersion term or vibrational energy. Each run's spin is collinear and fixed. Open shells with no net spin were tried only on dangling bonds in a covalent crystal, or where some moments had turned over by themselves. Holes on separate anions were mostly tried only with parallel spins, so their net spin is undecided.", "known_error": "Against 60 measured levels of pairs, most of them in Si and none a deep one in an oxide, this method's HSE06 missed by 0.09 eV on average and by at most 0.42, so close levels or spins may be in the wrong order, and 14 of the 60 came out metastable or at or beyond a band's edge. Against 18 measured binding energies HSE06 missed by 0.21 eV on average and by at most 0.74, nearly always binding too strongly. Other functionals' values weren't checked against measurements. Levels in wide-gap oxides and nitrides are probably less sure, since they move with the share of exact exchange. The large cell moved about 95% of r²SCAN's levels and bindings by 0.09 eV or less, though it tends to move a layered host's further. Searching 61 defects again, with three times the random moves, found a lower state in HSE06 for 5 of them, by 0.2 to 0.5 eV, and at 7 of 183 stable charges.", "definitions": "The two parts are nearest neighbours of their kinds of site, except where an atom has left its site and joins them, and an interstitial lies beside its partner or on an atom beside it. A binding energy is the separate parts' energy less the pair's, so it's positive where they attract. At a fixed charge the parts share it in the cheapest way that their counted states allow, which may leave a hole (h⁺) or an electron (e⁻) to the crystal. At a given Fermi level each has its own stable charge, and electrons come and go at that level. A neutral defect is the lowest of its neutral state and its charged ones with their carriers given to the crystal, at the band's edge or self-trapped. Each charge has the lowest sites, shape and spin that were found for it, so a level may join states on unlike sites. Levels are thermodynamic. Stable charges, structures and unlabelled values are HSE06's. A level at or just beyond an edge is of a localised state, and may lie inside the real gap, above all where HSE06's is too narrow. Another functional's values are for the same charges, from its own valence band, and may lie outside its own gap. They're left out where no such state was obtained in it, or its lowest isn't counted. A state isn't counted if a carrier has over 30% of its weight spread on the far half of the atoms, so shallow, hydrogen-like levels are missing, and such a donor or acceptor shows as charged across the gap. Nor is one in which the host breaks down at an extreme charge, by joining its anions with more holes than the parts bring or by further atoms leaving their sites, though most that have a milder charge's shape do count, as do most pairs with v_O at +2. Such states weren't searched in full. A state's energy is its cell's less the perfect cell's, with its electrons exchanged at the valence band's top and no reservoir for its atoms. Its nearest atoms are in Å from its middle. An atom's moment is the spin in its share of the cell, which can be a neighbour's dangling bond's. A small v is a vacancy.", "notes_with_values_in_HSE06_unless_they_name_another_method": ["Some of these results are doubtful; see the notes after them."], "band_gap_eV": {"HSE06": 2.03, "r2SCAN": 0.79}, "binding_energies": {"at_fixed_charge": [{"reaction": "Mg_Cu(+1) + v_O(0) → Mg_Cu–v_O(+1)", "binding_eV": {"HSE06": 0.22, "r2SCAN": 0.28, "r2SCAN_in_the_large_cell": 0.38}}, {"reaction": "Mg_Cu(0) + v_O(0) → Mg_Cu–v_O(0)", "binding_eV": {"HSE06": 0.37, "r2SCAN": 0.25, "r2SCAN_in_the_large_cell": 0.32}}, {"reaction": "Mg_Cu(-1) + v_O(0) → Mg_Cu–v_O(-1)", "binding_eV": {"HSE06": 0.4, "r2SCAN": 0.43, "r2SCAN_in_the_large_cell": 0.46}}], "by_fermi_level_in_HSE06": [{"fermi_level": "the valence band's top", "reaction": "Mg_Cu(+1) + v_O(0) → Mg_Cu–v_O(+1)", "binding_eV": {"HSE06": 0.22}}, {"fermi_level": "mid-gap", "reaction": "Mg_Cu(+1) + v_O(0) → Mg_Cu–v_O(+1)", "binding_eV": {"HSE06": 0.22}}, {"fermi_level": "the conduction band's bottom", "reaction": "Mg_Cu(-1) + v_O(0) → Mg_Cu–v_O(-1)", "binding_eV": {"HSE06": 0.4}}], "between_neutral_defects_in_HSE06": {"binding_eV": {"HSE06": 0.37}, "with_their_carriers_in_the_crystal": []}}, "stable_charges_in_HSE06": [1, 0, -1], "charge_transition_levels": [{"transition": "(+1/0)", "above_valence_band_eV": {"HSE06": 1.42, "r2SCAN": 0.63, "r2SCAN_in_the_large_cell": 0.68}, "below_conduction_band_in_HSE06_eV": 0.61}, {"transition": "(0/-1)", "above_valence_band_eV": {"HSE06": 1.8, "r2SCAN": 0.66, "r2SCAN_in_the_large_cell": 0.68}, "below_conduction_band_in_HSE06_eV": 0.23}], "parts_alone": {"Mg_Cu": {"stable_charges_in_HSE06": [1, 0, -1], "charge_transition_levels": [{"transition": "(+1/0)", "above_valence_band_eV": {"HSE06": 1.57, "r2SCAN": 0.6, "r2SCAN_in_the_large_cell": 0.62}, "below_conduction_band_in_HSE06_eV": 0.46}, {"transition": "(0/-1)", "above_valence_band_eV": {"HSE06": 1.83, "r2SCAN": 0.83, "r2SCAN_in_the_large_cell": 0.82}, "below_conduction_band_in_HSE06_eV": 0.2}]}, "v_O": {"stable_charges_in_HSE06": [0], "charge_transition_levels": []}}, "states": [{"method": "HSE06", "charge": 1, "stable_for_fermi_levels_eV": [0.0, 1.42], "net_spin_μB": 0, "structure": "One Mg lies between the sites, with 4 O at 1.96 to 2.09 Å. One Cu lies between the sites, with 2 O at 2.02 to 2.20 Å and 5 Cu at 2.35 to 2.61 Å. A 2-fold site of Cu is empty, 1.73 Å from the Mg and 1.23 Å from the Cu. A 4-fold site of O is empty, 5.07 Å from the Mg and 2.30 Å from the Cu. A 2-fold site of Cu is empty, 1.28 Å from the Mg and 4.09 Å from the Cu. Those two atoms are 2.84 Å apart. Of the host's other atoms, these have drawn together: Cu–Cu from 3.00 to 2.49 Å, Cu–Cu from 3.00 to 2.50 Å, Cu–Cu from 3.00 to 2.44 Å and Cu–Cu from 3.00 to 2.42 Å.", "energy_eV": {"HSE06": 5264.324}, "of_which_Kumagai_Oba_correction_eV": 0.099, "nearest_atoms": ["Mg 1.40 -0.29 -0.84", "Cu -0.95 0.01 0.71", "Cu -3.66 -0.06 0.60", "O 1.14 0.63 1.02", "Cu -2.26 0.07 2.66", "Cu -2.26 2.00 0.68", "O 3.09 -1.27 -0.68", "Cu -3.99 1.73 2.39", "O -0.44 -1.27 -0.76", "O 1.20 0.78 -2.49", "Cu -1.65 -2.38 0.23"]}, {"method": "HSE06", "charge": 0, "stable_for_fermi_levels_eV": [1.42, 1.8], "net_spin_μB": 1, "structure": "One Mg lies between the sites, with 4 O at 1.96 to 2.09 Å. One Cu lies between the sites, with 2 O at 2.05 to 2.20 Å and 5 Cu at 2.36 to 2.58 Å. A 2-fold site of Cu is empty, 1.76 Å from the Mg and 1.14 Å from the Cu. A 4-fold site of O is empty, 5.10 Å from the Mg and 2.39 Å from the Cu. A 2-fold site of Cu is empty, 1.25 Å from the Mg and 4.01 Å from the Cu. Those two atoms are 2.79 Å apart. Of the host's other atoms, these have drawn together: Cu–Cu from 3.00 to 2.44 Å, Cu–Cu from 3.00 to 2.45 Å, Cu–Cu from 3.00 to 2.47 Å and Cu–Cu from 3.00 to 2.45 Å. Its largest moments, in μB, are 0.10 on Cu and 0.10 on Cu.", "energy_eV": {"HSE06": 5265.74}, "of_which_Kumagai_Oba_correction_eV": 0, "nearest_atoms": ["Mg 1.40 -0.29 -0.86", "Cu -0.90 -0.03 0.68", "Cu -3.59 -0.08 0.58", "O 1.17 0.63 1.01", "Cu -2.25 0.13 2.61", "Cu -2.25 1.95 0.74", "O 3.10 -1.26 -0.67", "Cu -4.07 1.75 2.41", "O 1.17 0.82 -2.47", "O -0.38 -1.33 -0.83", "Cu -1.67 -2.37 0.21", "Cu -1.77 -0.32 -1.71"], "next_state_found": {"method": "HSE06", "higher_by_eV": {"HSE06": 0.52}, "net_spin_μB": 1, "structure": "One O lies between the sites, with 3 Cu at 1.87 to 2.28 Å and 1 Mg at 1.92 Å. One Mg lies between the sites, with 4 O at 1.92 to 2.10 Å. One Cu lies between the sites, with 1 O at 1.87 Å and 4 Cu at 2.43 to 2.47 Å. A 2-fold site of Cu is empty, 1.39 Å from the O, 1.90 Å from the Mg and 1.15 Å from the Cu. A 4-fold site of O is empty, 1.38 Å from the O, 2.82 Å from the Mg and 1.42 Å from the Cu. A 4-fold site of O is empty, 4.44 Å from the O, 5.28 Å from the Mg and 2.59 Å from the Cu. A 2-fold site of Cu is empty, 2.72 Å from the O, 1.16 Å from the Mg and 3.89 Å from the Cu. Of the host's other atoms, these have drawn together: Cu–Cu from 3.00 to 2.51 Å, Cu–Cu from 3.00 to 2.48 Å, Cu–Cu from 3.00 to 2.47 Å, Cu–Cu from 3.00 to 2.49 Å and Cu–Cu from 3.00 to 2.48 Å, and 1 more pairs. Its largest moments, in μB, are 0.17 on O, 0.13 on Cu and 0.11 on Cu."}}, {"method": "HSE06", "charge": -1, "stable_for_fermi_levels_eV": [1.8, 2.03], "net_spin_μB": 0, "structure": "One O lies between the sites, with 1 Mg at 1.89 Å and 3 Cu at 1.89 to 2.19 Å. One Mg lies between the sites, with 4 O at 1.89 to 2.09 Å. One Cu lies between the sites, with 1 O at 1.89 Å and 4 Cu at 2.38 to 2.50 Å. A 2-fold site of Cu is empty, 1.37 Å from the O, 1.89 Å from the Mg and 1.20 Å from the Cu. A 4-fold site of O is empty, 1.55 Å from the O, 2.86 Å from the Mg and 1.29 Å from the Cu. A 4-fold site of O is empty, 4.49 Å from the O, 5.29 Å from the Mg and 2.64 Å from the Cu. A 2-fold site of Cu is empty, 2.72 Å from the O, 1.20 Å from the Mg and 3.87 Å from the Cu. Of the host's other atoms, these have drawn together: Cu–Cu from 3.00 to 2.46 Å, Cu–Cu from 3.00 to 2.46 Å, Cu–Cu from 3.00 to 2.49 Å, Cu–Cu from 3.00 to 2.51 Å and Cu–Cu from 3.00 to 2.48 Å, and 1 more pairs.", "energy_eV": {"HSE06": 5267.542}, "of_which_Kumagai_Oba_correction_eV": 0.279, "nearest_atoms": ["O 0.56 -1.05 0.07", "Mg 1.75 0.29 -0.53", "Cu -0.98 -0.01 0.43", "Cu -0.30 -1.88 -1.47", "Cu -2.12 2.19 0.79", "Cu -3.92 2.07 2.48", "Cu -2.12 0.44 2.58", "Cu -3.57 0.22 0.57", "O 1.25 1.18 -2.24", "O 3.40 -0.80 -0.45", "Cu -2.24 -0.19 -1.61", "Cu -2.29 -1.97 0.08", "O 1.54 1.34 1.26", "Cu 2.41 -2.08 0.61"], "next_state_found": {"method": "HSE06", "higher_by_eV": {"HSE06": 0.09}, "net_spin_μB": 0, "structure": "One O lies between the sites, with 1 Mg at 1.84 Å and 3 Cu at 1.84 to 2.02 Å. One Mg lies 0.31 Å from a 2-fold site of Cu, with 3 O at 1.84 to 1.93 Å. One O lies between the sites, with 2 Cu at 1.79 Å and 1 Mg at 1.86 Å. A 4-fold site of O is empty, 2.04 Å from the O, 1.59 Å from the Mg and 1.05 Å from the O. A 4-fold site of O is empty, 2.26 Å from the O, 3.43 Å from the Mg and 5.06 Å from the O. A 4-fold site of O is empty, 2.65 Å from the O, 4.35 Å from the Mg and 4.71 Å from the O. Of the host's other atoms, these have drawn together: Cu–Cu from 3.00 to 2.41 Å, Cu–Cu from 3.00 to 2.48 Å, Cu–Cu from 3.00 to 2.48 Å, Cu–Cu from 3.00 to 2.40 Å and Cu–Cu from 3.00 to 2.39 Å, and 6 more pairs."}}], "search": {"charges_tried": [-3, -2, -1, 0, 1, 2, 3], "r2SCAN_relaxations_in_the_small_cell": 386, "r2SCAN_relaxations_in_the_main_cell": 41, "HSE06_relaxations": 14}, "host_crystal": {"lattice": "relaxed in r²SCAN", "primitive_cell_Å": ["4.2457 0.0000 0.0000", "0.0000 4.2457 0.0000", "0.0000 0.0000 4.2457"], "atoms_Å": ["Cu 0.0000 0.0000 0.0000", "Cu 0.0000 2.1228 2.1228", "Cu 2.1228 2.1228 0.0000", "Cu 2.1228 0.0000 2.1228", "O 1.0614 1.0614 1.0614", "O 3.1842 3.1842 3.1842"], "static_permittivity_in_r2SCAN_xx_yy_zz": [9.2, 9.2, 9.2], "supercells": {"small": {"atoms": 72, "nearest_image_Å": 10.4}, "main": {"atoms": 120, "nearest_image_Å": 12.7, "matrix": [[-2, 1, 2], [2, -2, 1], [2, 1, 2]], "k_point": [0.23, -0.23, 0.25]}, "large": {"atoms": 240, "nearest_image_Å": 15.9}}}, "notes_on_the_results": {"notes_with_values_in_HSE06_unless_they_name_another_method": ["Mg_Cu–v_O(+1) has rearranged so that its parts' sites are 3.52 Å apart, against 1.84 Å for the nearest such sites, so its binding and levels aren't those of a plain pair on nearest sites.", "Mg_Cu–v_O(0) has rearranged so that its parts' sites are 3.52 Å apart, against 1.84 Å for the nearest such sites, so its binding and levels aren't those of a plain pair on nearest sites. One on neighbouring sites was 0.52 eV higher.", "Mg_Cu(-1) has more of the host's atoms off their sites than at +1, so its further carriers may be held by the rearranged host as much as by the defect."]}, "run_times": ["search of many r²SCAN relaxations, four at a time, in the small cell, 12 runs (71 to 72 atoms): 629 to 1,903 s each on 16 vCPUs (AMD EPYC).", "r²SCAN relaxation, in the main cell, 42 runs: 57 to 401 s each on 8 vCPUs (AMD EPYC, Intel Xeon).", "HSE06 band edges, in the primitive cell (6 atoms): 10 s on 32 vCPUs (AMD EPYC).", "r²SCAN band edges, in the primitive cell, 2 runs (6 atoms): 4 to 7 s each on 32 vCPUs (AMD EPYC).", "HSE06 relaxation, in the main cell, 15 runs: 5 to 17 s each on one H100.", "r²SCAN relaxation, in the large cell, 4 runs: 5 to 10 s each on one H100."]}